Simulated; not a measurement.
{"formula": "YZr2Zn9", "space_group": "R-3m", "property": "Bader charges", "method": {"name": "r²SCAN, with Bader's analysis of the density", "program": "our DFT code", "known_error": "In our tests on over 100 crystals, our DFT code's and VASP's mean charges of an element differed by 0.01 e in the median, and by about 0.3 e at most, in perchlorates, where our DFT code's match a calculation with all the electrons."}, "notes": ["Sites are numbered by element in the order of the structure's list, and are given only where an element's atoms differ by 0.05 e or more.", "A Bader charge is not an oxidation state: in a salt it's usually smaller, and in an alloy it also counts how the atoms share the space.", "Our own script averages the atoms' charges, and gives any maximum of the density on a bond between two like atoms of a non-metal or metalloid to those atoms.", "Electrons between the atoms, as in an electride, count as an atom's unless the density has a maximum there.", "The remaining notes are on the crystal's structure and ground state.", "r²SCAN can give a metal moments that are too large, or that the real one lacks, and can choose the wrong order."], "values": {"mean_charges_e": {"Y": 1.61, "Zr": 1.2, "Zn": -0.45}, "charges_of_unlike_sites_e": {"Zn1": -0.46, "Zn2": -0.34, "Zn3": -0.48}, "mean_basin_volumes_Å3": {"Y": 16.4, "Zr": 16.9, "Zn": 16.4}}, "structure": {"cell": {"a": 5.239, "c": 24.998}, "sites": [["Y", "3a", 0, 0, 0], ["Zr", "6c", 0, 0, 0.1448], ["Zn", "3b", 0, 0, 0.5], ["Zn", "6c", 0, 0, 0.3352], ["Zn", "18h", 0.1633, 0.8367, 0.2488]], "relaxed_in": "r²SCAN", "starting_structure": "a calculated one from the Alexandria database"}, "ground_state": {"method": "r²SCAN", "program": "our DFT code", "energy_above_hull_meV_per_atom": 0, "magnetic_order": "ferromagnetic"}, "run_times": {"this_property": ["Our DFT code, r²SCAN single point with Bader charges (12 atoms, 1,024 k-points, spin-polarised): 54 s on 16 vCPUs (AMD EPYC)."]}}